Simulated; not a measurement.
{"kind": "the pinning of a ferroelectric domain wall by a point defect", "material": "AlN", "phase": "wurtzite (P6₃mc), whose non-polar parent has flat hexagonal layers. That phase is assumed, and needn't be the stable one, nor switch in practice", "condition": "on its own relaxed lattice", "wall": "180° wall on (21-30), an IDB* with a kink every 2½ cells, whose step moves those kinks", "defect": "Zr in place of Al, with a charge of +1", "site": "at (0.333, 0.667, 0) of the non-polar parent's cell", "method": "Plane-wave PAW DFT at 0 K, with no applied field and no zero-point energy, in our DFT code, whose builds are named with the runs below. The main method is r²SCAN+rVV10, on whose forces the structures were relaxed. The periodic cell has 324 sites and two walls, and is 27 Å long. Its vectors are held at the clean cell's, midway through a step. The defect repeats every 8.2 Å along the wall, one to 123 Å², and every energy is for that area. A uniform background balances its charge, with no correction. Its images make a charged sheet, whose field can attract a wall that is more polarisable than a domain. One wall was put at 8 places, 1.0 Å apart. At each, the defect began on its own site, wherever the switching had carried that, and its diffusion wasn't searched. Deep in a domain the defect lies 8.5 Å or more from either wall. Each time DFT relaxed it, the learned potential PET-MAD then relaxed 11 shaken copies, and DFT tried the lowest other forms that it found, and those from the wall's other places, if any. A wall's stated distance leaves out any slide or lean of under a fifth of a step. At its lowest place, the host's moves and any empty site count from a clean cell whose wall lies only about there, which can shift them by 0.1 Å or more. A climbing elastic band joins each place to the next. It began on the clean wall's path, and on another too where PET-MAD found a lower one from other orders of the moving rows. The values in r²SCAN, PBEsol, LDA and HSE06 are single points on the main method's structures, stretched to each one's own lattice, which tend to agree better than separate relaxations would. Our DFT code's energies are on a shifted 2×2×1 k-mesh, at a cutoff of 540 eV (510 in HSE06). Its search for lower electronic states was on for each of those points, which were closed shells, without spin.", "numerical_checks": "For 55 cases in AlN, GaN and ZnO, a cell of 1.5 or 2 times the area, with longer columns, changed 54 bindings by 0.012 eV on average (7% of their mean size, and 0.15 eV at most, though some under 0.04 eV rose by half or more), and one by 0.22 eV, or 46% (GaN's N vacancy with a charge of +3, which took another form in the wider cell). But the barrier through the defect, less the clean wall's, fell in 46 of the 47 that have one, on average by about 100% of its mean size, and in nine enough to change its sign. For three defects in PbTiO₃, at 2.25 times the area, those two changes were 27% and 87%. For six at HfO₂'s Pbca wall, at twice the area, they were 7% and 104%, and for a charged vacancy the second changed sign. At another of HfO₂'s (010) walls three bindings fell by 8 to 38%, most for a charged vacancy that had held the wall partway through a step. So barriers, and such bindings, hold only for the cell that is named. Other walls of fluorites, and the niobates, hadn't been compared so. In 16 cases VASP's bindings on the same structures differed by 4% on average. Three times as many shaken copies changed none of 15 defects in AlN, HfO₂ and PbTiO₃ by over 1 meV, but shakes can miss a lower form altogether. Only fluorites can have had such starts, and the method says if they did. ", "series": ["The 180° wall on (21-30), an IDB* with a kink every 2½ cells, whose step moves those kinks, in AlN, on its own relaxed lattice, with a defect at (0.333, 0.667, 0) of the non-polar parent's cell, in a supercell of 324 sites, changing the defect", "The 180° wall on (21-30), an IDB* with a kink every 2½ cells, whose step moves those kinks, in AlN, with Zr in place of Al, with a charge of +1, at (0.333, 0.667, 0) of the non-polar parent's cell, changing the cell's width"], "lab_check": "No measured barrier or binding energy was found, nor any directly measured wall energy, so those are unchecked. The main method met five of six marks on walls' structure and gap, which were set beforehand. At GaN's (10-10) wall one domain's Ga layers lie 7.5 pm along c from the other's N layers, against a measured 8 ± 1 (7% less), and the wall expands by 4.7 pm, against 0 ± 4, which is the miss (1.7% of the planes' spacing; Labat et al., doi:10.1021/acsnano.5b03857). That plane is lower than (11-20), as is seen. The gap there is unchanged within 0.4%, where luminescence suggests a fall of 0.55% (arXiv:1607.04036). That met its mark only barely, so small changes of a gap shouldn't be trusted. In GaN with 31% Sc, the steps between facing columns are 2% larger for the metals, and 15% smaller for N, than those imaged in a film that its authors modelled at that share (arXiv:2312.08645).", "frame": "The wall lies in the xy plane, with the domain A above it and B below, and a step moves it upwards, so that B grows. From the non-polar parent, A's cations are shifted against its anions towards +x, and B's towards −x, and at a 90° wall both towards +z as well. A row is a line of atoms along x.", "meanings": "The binding energy is how far the lowest of the wall's places lies below the defect deep in the domain that it prefers. It's about zero or negative for a defect that repels the wall. The highest climb is the largest rise from any place to a later one as the wall passes, where steps beyond those calculated are taken to have the clean barrier.", "binding_energy_eV": {"r²SCAN+rVV10": 0.066, "r²SCAN": 0.057, "PBEsol": 0.088, "LDA": 0.094, "HSE06": 0.08}, "energy_deep_in_B_less_that_deep_in_A_eV": {"r²SCAN+rVV10": 0.0, "r²SCAN": 0.0, "PBEsol": -0.001, "LDA": 0.0, "HSE06": -0.001}, "clean_wall's_barrier_eV": {"r²SCAN+rVV10": 1.518, "r²SCAN": 1.519, "PBEsol": 1.397, "LDA": 1.448, "HSE06": 1.497}, "barrier_of_the_step_through_the_defect_upwards_and_downwards_eV": {"r²SCAN+rVV10": [1.009, 1.018], "r²SCAN": [1.012, 1.021], "PBEsol": [0.932, 0.94], "LDA": [0.961, 0.97], "HSE06": [0.987, 0.997]}, "highest_climb_to_pass_the_defect_upwards_and_downwards_eV": {"r²SCAN+rVV10": [1.584, 1.584], "r²SCAN": [1.576, 1.576], "PBEsol": [1.485, 1.486], "LDA": [1.541, 1.542], "HSE06": [1.577, 1.577]}, "agreement": "The methods agree on the sign of the defect's binding energy to the wall, and span 39% of the largest value. The methods agree on the sign of the barrier of the step through the defect, as the mean of its two directions, less the clean wall's, and span 9% of the largest value. The methods agree on the sign of the highest climb to pass the defect, in the harder direction, less the clean wall's barrier, and span 39% of the largest value.", "as_the_wall_passes": {"states": ["defect deep in A", "wall 3.4 Å below the defect", "top of band 1", "wall 2.4 Å below the defect", "top of band 2", "wall 1.4 Å below the defect", "top of band 3", "wall 0.3 Å below the defect", "top of band 4", "wall 0.7 Å above the defect", "top of band 5", "wall 1.7 Å above the defect", "top of band 6", "wall 2.7 Å above the defect", "top of band 7", "wall 3.7 Å above the defect", "defect deep in B"], "energies_eV": {"r²SCAN+rVV10": [0.0, -0.009, 1.504, 0.018, 1.462, -0.046, 1.418, -0.057, 0.952, -0.066, 1.407, -0.01, 1.505, 0.016, 1.475, -0.011, 0.0], "r²SCAN": [0.0, -0.009, 1.502, 0.017, 1.47, -0.038, 1.426, -0.048, 0.964, -0.057, 1.405, -0.01, 1.502, 0.015, 1.472, -0.011, 0.0], "PBEsol": [0.0, -0.005, 1.382, 0.007, 1.319, -0.061, 1.285, -0.081, 0.851, -0.089, 1.276, -0.025, 1.373, 0.005, 1.356, -0.008, -0.001], "LDA": [0.0, -0.006, 1.432, 0.01, 1.364, -0.067, 1.326, -0.085, 0.876, -0.094, 1.329, -0.022, 1.427, 0.008, 1.408, -0.009, 0.0], "HSE06": [0.0, -0.006, 1.478, 0.01, 1.427, -0.057, 1.384, -0.072, 0.916, -0.081, 1.369, -0.02, 1.471, 0.008, 1.448, -0.01, -0.001]}}, "in_r²SCAN+rVV10": {"clean_wall_energy_mJ_per_m2": 292, "single_domain": {"lattice_Å": {"a": 3.104, "c": 4.973}, "change_of_polarisation_as_the_wall_passes_by_Berry_phases_µC_per_cm2": 269.7}, "deep_in_A": {"Zr in place of Al": {"distances_to_the_nearest_counter_ions_Å": [2.04, 2.04, 2.04, 2.07, 2.9], "Bader_charge": 2.31}, "furthest_move_of_a_host_atom": "N, by 0.18 Å"}, "deep_in_B": {"Zr in place of Al": {"distances_to_the_nearest_counter_ions_Å": [2.04, 2.04, 2.04, 2.07, 2.9], "Bader_charge": 2.31}, "furthest_move_of_a_host_atom": "N, by 0.18 Å"}, "at_the_lowest_of_the_wall's_places": {"Zr in place of Al": {"distances_to_the_nearest_counter_ions_Å": [2.02, 2.04, 2.04, 2.11, 2.71], "Bader_charge": 2.32}, "furthest_move_of_a_host_atom": "N, by 0.21 Å"}}, "from_the_last_filled_level_to_the_first_empty_one_on_the_k-mesh_deep_in_A_deep_in_B_and_at_the_lowest_place_eV": {"about": "The charged sheet bends the bands across this cell, which can narrow these by 1 eV or more, and in a squat cell its images can widen them. So they're neither the crystal's gap nor a lone defect's level.", "r²SCAN+rVV10": [4.12, 4.13, 3.78], "HSE06": [4.98, 4.99, 4.65], "with_the_walls_and_no_defect": {"r²SCAN+rVV10": 5.4, "HSE06": 6.16}}, "structure_in_r²SCAN+rVV10": {"about": "The atoms within 3.9 Å of the defect at the lowest of the wall's places, in Å from it.", "atoms": ["Zr 0.000 0.000 0.000", "N 0.429 1.938 0.363", "N -0.120 -1.307 1.558", "N 0.441 -0.649 -1.881", "N -2.110 -0.014 0.000", "N 2.713 -0.003 -0.007", "Al -2.060 -1.246 1.463", "Al 2.338 -0.614 -1.777", "Al 2.366 1.820 0.349", "Al -0.217 2.997 -1.036", "Al -0.215 -2.391 -2.102", "Al -0.212 0.593 -3.136", "Al -2.699 1.747 0.322", "Al 0.477 -3.007 1.119", "Al -2.708 -0.609 -1.708", "Al 0.515 2.375 2.186", "Al 0.491 -0.620 3.191", "Al 2.943 -1.232 1.452", "N 0.373 -3.482 -0.708", "N 0.384 2.333 -2.704", "N -0.104 1.144 3.441", "N -2.095 2.919 -1.015", "N -2.102 0.571 -3.049", "N -2.100 -2.359 -2.039"]}, "run_times": ["r²SCAN+rVV10 relaxation of the unit cell in our DFT code, with starts or steps proposed by the learned potential PET-MAD, and its Berry phases (4 atoms): 26 s on 8 vCPUs (AMD EPYC).", "r²SCAN+rVV10 relaxations and elastic bands of a clean wall in our DFT code, with starts or steps proposed by the learned potential PET-MAD (108 atoms): 710 s on 8 vCPUs (AMD EPYC).", "r²SCAN+rVV10 single points in our DFT code, with a search for lower electronic states (108 atoms): 142 s on 8 vCPUs (AMD EPYC).", "r²SCAN+rVV10 relaxations and elastic bands of the clean wall in the defect's cell, in our DFT code, with starts or steps proposed by the learned potential PET-MAD (324 atoms): 7,435 s on 16 vCPUs (AMD EPYC).", "r²SCAN+rVV10 relaxations of the defect with the wall at one place, in our DFT code, with starts or steps proposed by the learned potential PET-MAD, 10 runs (324 atoms): 218 to 1,207 s each on 16 vCPUs (AMD EPYC, Intel Xeon).", "r²SCAN+rVV10 relaxations in our DFT code, where the defect's forms at the wall's places differed, from each other's: 4 s on 16 vCPUs (AMD EPYC).", "r²SCAN+rVV10 elastic bands of one step of the wall, in our DFT code, with starts or steps proposed by the learned potential PET-MAD, 7 runs (324 atoms): 1,346 to 3,902 s each on 16 vCPUs (AMD EPYC, AMD EPYC 9755, Intel Xeon).", "r²SCAN+rVV10 single points in our DFT code, with a search for lower electronic states, 2 runs (324 atoms): 766 to 2,044 s each on 16 vCPUs (AMD EPYC).", "r²SCAN relaxation of the unit cell in our DFT code, with starts or steps proposed by the learned potential PET-MAD, and its Berry phases (4 atoms): 22 s on 8 vCPUs (AMD EPYC).", "r²SCAN single points in our DFT code, with a search for lower electronic states, 2 runs (324 atoms): 575 to 2,658 s each on 16 vCPUs (AMD EPYC, Intel Xeon).", "PBEsol relaxation of the unit cell in our DFT code, with starts or steps proposed by the learned potential PET-MAD, and its Berry phases (4 atoms): 20 s on 8 vCPUs (AMD EPYC).", "PBEsol single points in our DFT code, with a search for lower electronic states, 2 runs (324 atoms): 520 to 786 s each on 16 vCPUs (AMD EPYC).", "LDA relaxation of the unit cell in our DFT code, with starts or steps proposed by the learned potential PET-MAD, and its Berry phases (4 atoms): 17 s on 8 vCPUs (AMD EPYC).", "LDA single points in our DFT code, with a search for lower electronic states, 2 runs (324 atoms): 422 to 1,673 s each on 16 vCPUs (AMD EPYC, Intel Xeon).", "HSE06 relaxation of the unit cell in our DFT code, with starts or steps proposed by the learned potential PET-MAD (4 atoms): 19 s on 8 vCPUs (AMD EPYC).", "HSE06 single points in our DFT code, with a search for lower electronic states (324 atoms): 206 s on one H200.", "HSE06 single points in our DFT code, with a search for lower electronic states (324 atoms): 376 s on one H100."]}